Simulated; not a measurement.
{"formula": "LaS", "space_group": "Fm-3m", "property": "the optical frequencies, with the atoms that move in each", "method": {"name": "lattice dynamics at Γ, starting from the crystal as relaxed in revPBE", "program": "our DFT code", "run_in": "revPBE", "as_run": ["Our DFT code calculated the vibrations at Γ by perturbation theory in revPBE, for the relaxed crystal."], "in_general": "The harmonic frequencies at the zone centre of the primitive cell are calculated in the ground state's own method and magnetic order, for a metal or an insulator. They leave out the longitudinal shift, anharmonicity and the rest of the zone, so they can't show that a crystal is stable. Against 15 or more crystals' measurements, r²SCAN's and HSE06's highest frequency was typically 2 or 3% off, more if soft. Our DFT code gives the force constants, or VASP the forces on displaced atoms, from which our own scripts take them. The scripts impose the crystal's symmetry and the acoustic sum rule, and find the modes."}, "notes": ["Our DFT code calculated the vibrations at Γ by perturbation theory in revPBE, for the relaxed crystal."], "values": {"lowest_optical_vibration_at_Γ_in_cm⁻¹": 244, "highest_vibration_at_Γ_without_the_longitudinal_shift_in_cm⁻¹": 244}, "structure": {"cell": {"a": 5.916}, "sites": [["La", "4a", 0, 0, 0], ["S", "4b", 0.5, 0.5, 0.5]], "relaxed_in": "revPBE", "starting_structure": "a measured one from the Crystallography Open Database"}, "notes_on_the_results": {"notes": ["Optical vibrations at Γ in cm⁻¹: 244 (×3). Its kinetic energy is 81% S and 19% La.", "Each element's frequency in cm⁻¹, if one of its atoms moved in every primitive cell, all in step, with the other atoms held, as a root mean square over sites and directions: La 106 and S 220. The root mean square of all the frequencies at Γ, with the three acoustic ones as zero, is 173 cm⁻¹."]}, "run_times": {"this_calculation": ["Our DFT code, revPBE DFPT Γ-point phonons with their ground state (2 atoms, 16×16×16 k-mesh): 19 s on 4 vCPUs (Intel Xeon)."]}}